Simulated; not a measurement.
{"formula": "Sc2Ru5B2As", "space_group": "P4/mbm", "property": "optical response and colour of a metal", "method": {"name": "r²SCAN", "program": "dft", "known_error": "In our tests on 21 metals, its reflectance near 633 nm missed the measured one by 4 percentage points in the median, but by 19 to 28 in copper, TiN and AuAl₂, and in an earlier test by 38 in VN."}, "notes": ["The spectrum is that of independent particles, without local fields or spin–orbit coupling. The free electrons' damping isn't calculated, but taken as 0.1 eV. The transitions between bands are smeared by 0.1 eV, and their lifetimes, which would smooth peaks and dips, are left out.", "A reflectance is a flat surface's at normal incidence, and the colour is that of its mirror reflection in daylight. They and ε are means over polarisations. The film is free-standing and has that mean ε, and the sunlight is AM1.5G. The sphere is far smaller than the wavelength, and a value for a range is a mean over photon energy.", "The lowest plasmon is taken as the first energy at which ε₁ rises through zero with an ε₂ under 2, or under 5 if that zero is sharp. The strongest peak of energy loss can lie far higher. Over 8 eV ε₁ often grazes zero, so the plasmon can be many eV wide, and another zero could have counted. Its energy hasn't been tested against measurement."], "values": {"unscreened_plasma_energy_of_free_electrons_eV": 3.76, "least_unscreened_plasma_energy_over_polarisations_eV": 2.6, "polarisation_of_plasmon_and_onset": "along c", "lowest_plasmon_eV": 22.37, "interband_onset_eV": null, "reflectance_percent": {"450 nm": 46, "550 nm": 45, "633 nm": 48, "650 nm": 48}, "permittivity_at_633_nm": {"ε1": 9.3, "ε2": 19}, "interband_ε2": {"0.5 eV": 75, "0.75 eV": 33, "1 eV": 24, "1.25 eV": 17, "1.5 eV": 13, "2 eV": 19, "3 eV": 19, "5 eV": 14}, "colour_CIELAB": {"L*": 73, "a*": 3, "b*": 0, "C*": 3}, "sunlight_absorbed_by_an_opaque_piece_percent": 48, "daylight_through_a_10_nm_film_percent": 26, "width_of_hyperbolic_range_eV": 0.0, "absorption_of_a_small_sphere_in_water_um2_per_um3": {"400 to 700 nm": 9.7, "700 to 1350 nm": 6.8}, "mean_interband_ε2_from_800_to_2500_nm": 28}, "structure": {"cell": {"a": 9.301, "c": 3.006}, "sites": [["Sc", "4g", 0.1734, 0.6734, 0], ["Ru", "2c", 0, 0.5, 0.5], ["Ru", "8j", 0.0713, 0.2118, 0.5], ["B", "4g", 0.3768, 0.8768, 0], ["As", "2a", 0, 0, 0]], "relaxed_in": "r²SCAN", "starting_structure": "a calculated one from the Alexandria database"}, "ground_state": {"method": "r²SCAN", "program": "dft", "energy_above_hull_meV_per_atom": 45, "magnetic_order": "none"}, "notes_on_the_results": {"notes": ["The free electrons' plasma energy is 3.76 eV (2.6 across c and 5.4 along c). The plasmon is given for light polarised along c, where the crystal conducts best. That polarisation's ε₁ first rises through zero at 1.26 eV, but with an ε₂ of 10 that is too damped to count as a plasmon. The lowest zero that is sharp, or has little loss, is the plasmon at 22.37 eV.", "Up to 8 eV, the mean ε₂ of the transitions between bands has a local peak of 20 at 3.2 eV. For light polarised along c, the ε₂ of the transitions between bands is already over 1 at 0.3 eV, the lowest energy that is looked at, so no onset is given. A clear window, in which it stays under 1 just above the plasmon, is looked for only where the plasmon lies under 5 eV.", "At 633 nm, depending on the polarisation, it reflects 49% across c and 46% along c, a contrast of 4 points by the unrounded values.", "Between 0.5 and 5 eV, a small sphere of it in water absorbs with its most prominent peak at 1.36 eV, where its cross-section for each volume is 8.8 μm² per μm³ and ε is 2.2 + 8.6i for the polarisation that absorbs most. By 5 eV that cross-section has risen further, to 37. The sphere's plasmon needs ε₁ near −3.5 and a small ε₂.", "From 4.62 eV to 4.98 eV, ε₁ is negative for one polarisation and positive for another, and that is the widest of several such stretches. But to count as hyperbolic it has to be larger in size than ε₂ in both, and no such range is 0.05 eV wide. Within that stretch it comes nearest at 4.88 eV, where ε is −1.5 + 14i across c and 0.73 + 15i along c."]}, "run_times": {"this_property": ["r²SCAN single point with independent-particle optics (20 atoms, 224 k-points, 112-point k-mesh for the optics, 278 bands, k·p interpolation between the k-points): 7.0 min on 4 vCPUs (Intel Xeon)."]}}